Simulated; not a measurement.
{"formula": "Na3PaHf2Te6", "space_group": "P-1", "property": "Bader charges", "method": {"name": "r²SCAN+rVV10, with Bader's analysis of the density", "program": "our DFT code", "known_error": "In our tests on over 100 crystals, our DFT code's and VASP's mean charges of an element differed by 0.01 e in the median, and by about 0.3 e at most, in perchlorates, where our DFT code's match a calculation with all the electrons."}, "notes": ["A Bader charge is not an oxidation state: in a salt it's usually smaller, and in an alloy it also counts how the atoms share the space.", "Our own script averages the atoms' charges, and gives any maximum of the density on a bond between two like atoms of a non-metal or metalloid to those atoms.", "Electrons between the atoms, as in an electride, count as an atom's unless the density has a maximum there.", "The values leave out spin–orbit coupling.", "The remaining notes are on the crystal's structure and ground state.", "Few compounds of Pa have been made, so a missing competing phase is likelier than usual.", "A partly filled 5f shell has several states in r²SCAN, and a calculation can end in one that is up to 0.1 eV per atom above the lowest, with another gap and another ranking of the magnetic orders. In our tests, r²SCAN's volumes for metals with moments on uranium, plutonium or americium ran from 6% too small to 15% too large. An order of the 5f electrons can distort a crystal far more here than it really does: in our tests it strained a cubic one by 3.5%.", "The ground state's moments on protactinium are the spins alone, without the orbital moments that spin–orbit coupling brings. The real moments on protactinium, and their order, may be quite different, and in many such metals they vanish.", "DFT can miss strong correlation in the 5f bands of protactinium, so the real states at the Fermi level may be quite different.", "r²SCAN+rVV10 can give a metal moments that are too large, or that the real one lacks, and can choose the wrong order."], "caution": "The crystal's structure or ground state is in some doubt; see the notes after the results.", "values": {"mean_charges_e": {"Na": 0.85, "Pa": 1.74, "Hf": 1.63, "Te": -1.26}, "mean_basin_volumes_Å3": {"Na": 9.8, "Pa": 23.4, "Hf": 16.6, "Te": 42.9}}, "structure": {"cell": {"a": 7.192, "b": 7.193, "c": 8.036, "alpha": 72.51, "beta": 81.47, "gamma": 60.03}, "sites": [["Na", "1a", 0, 0, 0], ["Na", "2i", 0.3127, 0.3531, 0.0051], ["Pa", "1g", 0, 0.5, 0.5], ["Hf", "2i", 0.3531, 0.8492, 0.5012], ["Te", "2i", 0.0032, 0.7785, 0.7235], ["Te", "2i", 0.3451, 0.0744, 0.7462], ["Te", "2i", 0.352, 0.5807, 0.274]], "relaxed_in": "r²SCAN+rVV10", "starting_structure": "a calculated one from the Alexandria database"}, "ground_state": {"method": "r²SCAN+rVV10", "program": "our DFT code", "energy_above_hull_meV_per_atom": 53, "magnetic_order": "antiferromagnetic"}, "notes_on_the_results": {"notes": ["The remaining notes are on the crystal's structure and ground state.", "The crystal's relaxation began in space group C2/m with 12 atoms in the primitive cell, and didn't keep that symmetry.", "Against the structure on which the magnetic orders were first compared, the lowest one's relaxation strains the crystal by up to 1.6% and shifts atoms by up to 0.22 Å.", "Spin–orbit coupling takes the ground state's density of states at the Fermi level from 0.24 to 0.29 per eV per atom."]}, "run_times": {"this_property": ["Our DFT code, r²SCAN+rVV10 single point with Bader charges (24 atoms, 144 k-points, spin-polarised): 6.2 min on 16 vCPUs (AMD EPYC)."]}}